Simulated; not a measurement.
{"material": "amorphous SiO₂/largely crystalline HfO₂ with an oxide layer of 50% In and 50% Th", "family": "dipole layers between amorphous silica and largely crystalline hafnia", "design": {"dopant": "Th", "codopant": "In", "share": 50}, "added_cations_1e14_per_cm2": {"In": 3.63, "Th": 3.63}, "method": "Learned potentials made this structure. NEP89 quenched the two films, and PET-MAD relaxed them, and then, with every mass set to 25 u, melted the middle of the stack at 5000 K, held it at 3200 K for 4.5 ps, cooled it to 1400 K in 9 ps and then to 100 K, and relaxed it. r²SCAN at 500 eV (PAW, Γ point, dipole correction) then relaxed it for up to 12 steps, towards 0.12 eV/Å. Atoms tagged 0 stayed where the potentials put them, and those tagged 2 moved as one body. The undoped stacks' and crystalline oxides' values were calculated beforehand in the DFT code, with the same PAW files. A threshold shift is the vacuum step of a blank, which is the same stack with a layer of HfO₂, less this stack's.", "check_against_measurements": "This method missed its check: for six elements, differences between mean shifts were 0.32 V off, where 0.25 was allowed and predicting no change gives 0.44. That supports a large change's direction, and not its size. The other quantities are unchecked. No measured shift was compared for In. No measured shift was compared for Th.", "limits": "There is no silicon channel, gate metal or fixed charge, and the layer was put at the interface by hand. The potentials have no explicit long-range electrostatics. PET-MAD's energies favour large dipoles more than r²SCAN's do, so it probably exaggerates differences between layers. The slab's free faces can set its gap. The melt's height is fixed by an assumed volume for each oxide, which the added thickness mostly repeats.", "note": "This is one small glass. Its step scatters from glass to glass by 0.6 to 1.2 V, depending on the layer, so only the mean of many is a prediction. A state's shares are as the DFT code divides it among the atoms, and another division would give other shares.", "zero_of_the_shifts": "The blank only adds HfO₂ to HfO₂, which should shift nothing, yet its vacuum step lies 0.26 ± 0.05 V from that of the stack with no layer, for an unknown cause. So the zero of these shifts is unsure by about that much, and those from the blank were mostly more negative than the measured ones. This layer's mean shift is negative from the blank and positive from the stack with no layer, so the calculation doesn't show which way it moves a threshold.", "threshold_shift_of_all_cells_V": {"mean": -0.2, "standard_error": 0.065, "cells": 126, "mean_from_the_stack_with_no_layer": 0.063}, "r2SCAN": {"vacuum_step_hafnia_less_silica_eV": -1.542, "slab_gap_eV": 3.954, "highest_filled_state_shares": {"O": 0.94, "Si": 0.02, "Hf": 0.0, "In": 0.01, "Th": 0.02}, "lowest_empty_state_shares": {"O": 0.56, "Si": 0.06, "Hf": 0.03, "In": 0.32, "Th": 0.03}, "threshold_shift_V": 0.159, "largest_force_left_eV_per_angstrom": 0.381, "dopants": {"In": {"effective_coordination_number": 4.74, "oxygen_bond_angstrom": 2.123, "share_of_its_oxygens_on_Si": 0.76, "share_of_its_oxygens_on_Hf": 0.35}, "Th": {"effective_coordination_number": 6.0, "oxygen_bond_angstrom": 2.38, "share_of_its_oxygens_on_Si": 0.57, "share_of_its_oxygens_on_Hf": 0.48}}, "Si_O_Si_bridges": 37, "oxygens_on_one_Si": 22, "O_O_bonds": 0}, "structure_from_the_learned_potentials": {"cell_angstrom": [10.5, 10.5, 29.0], "elements": "O O O O O O O O Si O Si O O O Si O Si O O Si O Si O O Si Si Si O O O Si O O O Si O Si O O O Si O O O O O O O O Si Si Si Si O Si O O O O Si O O Si O Si O Si O O O Si Si Hf O O Hf Hf O O O O Hf O O O O O Hf O Hf O O O O Hf O O Hf O Hf O Hf O O O O O O Hf O O O O Hf Hf Hf O Hf O O Hf O O O Hf O Hf O O O Hf Hf O O Hf O Hf O O O Hf O Hf O O O O In O O Th In O O In Th In O O Th O O Th O O O", "tags": "0010101011011011001010000001111001010101011010001010001011110011101010112121222212122121111211212112121222112222121121221121221221221121111212111111111111111111111111", "positions_angstrom": [[5.346, 7.885, 5.339], [6.791, 5.822, 5.74], [5.977, 0.454, 10.108], [0.037, 2.566, 6.555], [8.893, 6.938, 11.482], [3.437, 4.273, 7.974], [1.302, 4.474, 14.732], [1.665, 0.792, 5.587], [6.917, 4.351, 15.071], [7.121, 4.814, 9.588], [1.586, 2.216, 6.349], [5.741, 5.414, 11.738], [0.448, 0.333, 11.06], [2.336, 8.826, 7.085], [7.211, 10.256, 9.244], [2.004, 3.135, 10.087], [7.77, 0.373, 6.188], [4.191, 5.452, 5.716], [8.212, 4.435, 11.932], [1.474, 7.513, 7.562], [6.156, 2.881, 11.182], [8.383, 5.905, 6.009], [7.542, 0.557, 7.783], [5.347, 9.317, 7.536], [9.937, 8.491, 5.799], [5.214, 8.133, 8.65], [2.143, 9.734, 5.724], [2.778, 2.419, 15.734], [8.571, 4.358, 15.076], [4.224, 7.932, 9.872], [9.408, 0.23, 11.525], [5.153, 6.782, 7.735], [8.458, 3.424, 7.875], [4.138, 1.252, 11.807], [2.932, 2.97, 8.789], [2.713, 8.863, 11.527], [5.375, 6.476, 6.138], [4.326, 5.584, 18.797], [8.534, 5.994, 7.634], [4.193, 6.98, 13.312], [9.028, 3.075, 6.377], [6.06, 0.293, 13.957], [9.703, 5.009, 9.861], [8.937, 9.77, 5.889], [2.533, 6.245, 11.232], [9.098, 7.178, 5.262], [3.725, 9.862, 5.283], [1.899, 6.135, 6.782], [8.522, 10.475, 10.159], [8.52, 4.809, 8.745], [5.127, 5.647, 13.221], [2.922, 4.879, 6.543], [5.168, 9.394, 5.907], [10.449, 7.977, 7.254], [6.694, 0.032, 15.461], [0.84, 8.941, 5.02], [6.69, 8.666, 9.308], [8.994, 1.543, 12.372], [6.776, 8.255, 12.532], [1.49, 2.851, 14.831], [6.382, 10.398, 5.474], [2.355, 1.893, 7.736], [2.682, 7.65, 10.461], [4.331, 2.306, 9.331], [6.797, 4.369, 11.108], [8.192, 1.866, 5.68], [5.156, 1.764, 10.58], [2.261, 3.598, 5.751], [1.714, 7.491, 9.16], [8.988, 4.465, 5.525], [9.455, 5.415, 11.44], [8.371, 8.002, 12.604], [3.92, 2.412, 23.555], [1.595, 7.076, 14.229], [2.631, 4.165, 23.925], [5.342, 7.59, 18.438], [1.254, 4.164, 22.455], [0.132, 9.414, 22.158], [7.912, 5.907, 21.964], [7.906, 9.409, 21.964], [1.439, 9.169, 18.104], [3.916, 9.412, 23.555], [6.767, 6.104, 18.263], [5.385, 5.913, 22.157], [5.07, 7.662, 23.976], [6.793, 4.229, 20.216], [2.658, 9.412, 21.972], [5.776, 4.219, 18.368], [4.025, 8.021, 16.99], [0.195, 4.194, 18.783], [6.872, 2.409, 18.333], [7.876, 7.661, 23.916], [6.696, 0.717, 20.295], [4.401, 2.759, 18.9], [1.253, 7.665, 22.456], [9.206, 7.735, 20.003], [2.625, 0.662, 23.926], [2.496, 9.402, 19.825], [1.369, 7.649, 20.291], [3.922, 5.912, 23.553], [9.157, 0.63, 19.557], [6.505, 4.164, 22.45], [1.486, 0.623, 20.365], [10.317, 7.665, 23.98], [5.072, 4.163, 23.977], [2.628, 7.665, 23.928], [10.464, 7.245, 16.364], [1.795, 4.148, 20.269], [9.165, 9.412, 23.547], [2.662, 5.916, 21.971], [0.134, 2.414, 22.159], [5.381, 9.414, 22.16], [3.89, 7.889, 19.825], [9.167, 2.413, 23.548], [5.564, 0.885, 18.498], [2.248, 5.651, 13.079], [5.068, 0.663, 23.979], [2.672, 2.211, 19.778], [7.875, 0.665, 23.912], [10.315, 0.663, 23.976], [0.028, 7.546, 18.44], [6.326, 9.439, 18.465], [7.878, 4.166, 23.925], [6.697, 7.639, 20.309], [6.498, 0.664, 22.447], [7.909, 2.421, 21.964], [7.982, 9.402, 19.734], [0.137, 5.915, 22.164], [10.319, 4.162, 23.978], [1.386, 2.453, 18.308], [1.252, 0.664, 22.454], [9.166, 5.911, 23.55], [9.381, 2.82, 18.076], [9.434, 5.77, 18.36], [6.501, 7.664, 22.446], [3.758, 0.36, 19.23], [2.74, 6.076, 19.856], [0.364, 9.901, 15.709], [3.981, 4.481, 13.499], [2.66, 2.41, 21.973], [8.067, 5.982, 19.865], [5.382, 2.414, 22.159], [8.22, 2.421, 19.829], [9.416, 4.111, 20.301], [9.151, 9.144, 17.901], [8.89, 7.398, 14.059], [6.998, 8.979, 15.71], [8.705, 2.237, 14.227], [5.538, 0.773, 16.405], [3.505, 10.02, 14.281], [4.753, 9.166, 12.552], [10.146, 5.838, 14.773], [8.184, 0.77, 15.684], [0.089, 2.201, 15.32], [1.883, 1.627, 11.448], [2.297, 8.642, 15.714], [9.04, 8.732, 15.721], [2.067, 2.343, 13.364], [9.168, 9.408, 12.467], [10.296, 0.827, 17.41], [0.175, 5.257, 12.502], [6.053, 4.203, 16.417], [4.396, 1.923, 14.312], [1.44, 5.91, 18.359], [6.601, 2.964, 14.243], [6.34, 5.645, 14.283]]}, "structure_after_r2SCAN": {"cell_angstrom": [10.5, 10.5, 29.0], "elements": "O O O O O O O O Si O Si O O O Si O Si O O Si O Si O O Si Si Si O O O Si O O O Si O Si O O O Si O O O O O O O O Si Si Si Si O Si O O O O Si O O Si O Si O Si O O O Si Si Hf O O Hf Hf O O O O Hf O O O O O Hf O Hf O O O O Hf O O Hf O Hf O Hf O O O O O O Hf O O O O Hf Hf Hf O Hf O O Hf O O O Hf O Hf O O O Hf Hf O O Hf O Hf O O O Hf O Hf O O O O In O O Th In O O In Th In O O Th O O Th O O O", "tags": "0010101011011011001010000001111001010101011010001010001011110011101010112121222212122121111211212112121222112222121121221121221221221121111212111111111111111111111111", "positions_angstrom": [[5.346, 7.885, 5.339], [6.791, 5.822, 5.74], [6.011, 0.473, 10.109], [0.037, 2.566, 6.555], [9.004, 6.94, 11.236], [3.437, 4.273, 7.974], [1.193, 4.455, 14.883], [1.665, 0.792, 5.587], [6.842, 4.335, 14.799], [7.093, 4.891, 9.526], [1.586, 2.216, 6.349], [5.61, 5.532, 11.604], [0.525, 0.244, 10.919], [2.336, 8.826, 7.085], [7.22, 10.239, 9.216], [2.039, 3.161, 10.097], [7.77, 0.373, 6.188], [4.191, 5.452, 5.716], [8.068, 4.516, 11.883], [1.474, 7.513, 7.562], [6.077, 2.97, 11.083], [8.383, 5.905, 6.009], [7.542, 0.557, 7.783], [5.347, 9.317, 7.536], [9.937, 8.491, 5.799], [5.214, 8.133, 8.65], [2.143, 9.734, 5.724], [2.68, 2.242, 15.417], [8.479, 4.327, 14.967], [4.215, 7.944, 9.867], [9.481, 0.185, 11.399], [5.153, 6.782, 7.735], [8.458, 3.424, 7.875], [4.092, 1.316, 11.678], [2.932, 2.97, 8.789], [2.65, 8.83, 11.485], [5.375, 6.476, 6.138], [4.212, 5.583, 18.345], [8.534, 5.994, 7.634], [4.392, 7.293, 13.287], [9.028, 3.075, 6.377], [6.126, 0.336, 13.603], [9.715, 4.875, 9.834], [8.937, 9.77, 5.889], [2.592, 6.173, 11.215], [9.098, 7.178, 5.262], [3.725, 9.862, 5.283], [1.899, 6.135, 6.782], [8.563, 10.383, 10.078], [8.52, 4.809, 8.745], [5.075, 5.842, 13.123], [2.922, 4.879, 6.543], [5.168, 9.394, 5.907], [10.449, 7.977, 7.254], [6.706, -0.006, 15.104], [0.84, 8.941, 5.02], [6.677, 8.664, 9.298], [9.095, 1.561, 12.137], [6.857, 8.281, 12.169], [1.403, 2.868, 14.664], [6.382, 10.398, 5.474], [2.355, 1.893, 7.736], [2.664, 7.599, 10.462], [4.349, 2.267, 9.208], [6.675, 4.474, 11.028], [8.192, 1.866, 5.68], [5.152, 1.8, 10.489], [2.261, 3.598, 5.751], [1.709, 7.44, 9.156], [8.988, 4.465, 5.525], [9.375, 5.365, 11.356], [8.411, 7.978, 12.35], [3.794, 2.406, 23.073], [1.598, 6.834, 13.896], [2.505, 4.16, 23.443], [5.239, 7.566, 17.956], [1.128, 4.158, 21.973], [0.006, 9.409, 21.676], [7.786, 5.902, 21.482], [7.78, 9.403, 21.482], [1.357, 9.187, 17.656], [3.79, 9.406, 23.073], [6.662, 6.048, 17.758], [5.259, 5.907, 21.675], [4.944, 7.656, 23.494], [6.672, 4.223, 19.764], [2.532, 9.407, 21.49], [5.63, 4.198, 17.946], [3.954, 8.033, 16.539], [0.089, 4.198, 18.291], [6.767, 2.41, 17.886], [7.75, 7.655, 23.434], [6.572, 0.708, 19.839], [4.3, 2.742, 18.5], [1.127, 7.659, 21.974], [9.09, 7.711, 19.546], [2.499, 0.657, 23.444], [2.415, 9.4, 19.348], [1.256, 7.657, 19.825], [3.796, 5.906, 23.071], [9.034, 0.608, 19.152], [6.379, 4.158, 21.968], [1.355, 0.619, 19.867], [10.191, 7.659, 23.498], [4.946, 4.157, 23.495], [2.502, 7.66, 23.446], [10.47, 7.329, 15.964], [1.656, 4.148, 19.801], [9.039, 9.406, 23.065], [2.536, 5.91, 21.489], [0.008, 2.409, 21.677], [5.255, 9.409, 21.678], [3.781, 7.882, 19.344], [9.041, 2.408, 23.066], [5.466, 0.873, 18.097], [2.073, 5.257, 12.87], [4.942, 0.658, 23.497], [2.552, 2.212, 19.316], [7.749, 0.659, 23.43], [10.189, 0.658, 23.494], [-0.046, 7.56, 18.004], [6.222, 9.424, 18.023], [7.752, 4.16, 23.443], [6.58, 7.603, 19.827], [6.372, 0.658, 21.965], [7.782, 2.416, 21.482], [7.877, 9.378, 19.268], [0.011, 5.91, 21.682], [10.193, 4.156, 23.496], [1.324, 2.489, 17.822], [1.125, 0.658, 21.972], [9.04, 5.906, 23.068], [9.311, 2.76, 17.654], [9.339, 5.782, 17.854], [6.375, 7.658, 21.964], [3.637, 0.374, 18.759], [2.628, 6.08, 19.385], [0.374, 9.911, 15.261], [3.974, 4.646, 13.433], [2.534, 2.404, 21.491], [7.96, 5.964, 19.369], [5.256, 2.409, 21.677], [8.126, 2.419, 19.355], [9.295, 4.143, 19.809], [9.076, 9.15, 17.469], [8.83, 7.299, 13.788], [6.974, 8.939, 15.314], [8.653, 2.268, 13.96], [5.531, 0.755, 16.015], [3.521, 10.171, 13.976], [4.844, 9.238, 12.264], [10.051, 5.783, 14.622], [8.176, 0.723, 15.363], [0.021, 2.117, 14.977], [1.855, 1.603, 11.395], [2.276, 8.589, 15.145], [9.049, 8.808, 15.252], [1.91, 2.842, 13.077], [9.245, 9.391, 12.394], [10.31, 0.755, 17.067], [0.014, 5.057, 12.449], [5.764, 4.041, 15.976], [4.444, 1.93, 14.132], [1.347, 5.913, 17.903], [6.616, 2.982, 13.888], [6.36, 5.704, 14.101]]}, "run_times": ["melt and quench of 2 cells with the learned potential PET-MAD, 64 runs (166 atoms): 2,127 to 7,478 s each on 4 vCPUs (AMD EPYC, Intel Xeon).", "r²SCAN relaxation, 128 runs (166 atoms): 109 to 1,569 s each on 16 vCPUs (AMD EPYC, Intel Xeon).", "HSE06 single point, 4 runs (166 atoms): 486 to 1,029 s each on 16 vCPUs (AMD EPYC, Intel Xeon)."]}